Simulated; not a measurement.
{"formula": "BaSrRu2Ge2", "space_group": "P4mm", "property": "optical response and colour of a metal", "method": {"name": "r²SCAN", "program": "dft", "known_error": "In our tests on 21 metals, its reflectance near 633 nm missed the measured one by 4 percentage points in the median, but by 19 to 28 in copper, TiN and AuAl₂, and in an earlier test by 38 in VN."}, "notes": ["The spectrum is that of independent particles, without local fields or spin–orbit coupling. The free electrons' damping isn't calculated, but taken as 0.1 eV. The transitions between bands are smeared by 0.1 eV, and their lifetimes, which would smooth peaks and dips, are left out.", "A reflectance is a flat surface's at normal incidence, and the colour is that of its mirror reflection in daylight. They and ε are means over polarisations. The film is free-standing and has that mean ε, and the sunlight is AM1.5G. The sphere is far smaller than the wavelength, and a value for a range is a mean over photon energy.", "Local fields would change ε most for light polarised perpendicular to its layers.", "The lowest plasmon is taken as the first energy at which ε₁ rises through zero with an ε₂ under 2, or under 5 if that zero is sharp. The strongest peak of energy loss can lie far higher. Over 8 eV ε₁ often grazes zero, so the plasmon can be many eV wide, and another zero could have counted. Its energy hasn't been tested against measurement."], "values": {"unscreened_plasma_energy_of_free_electrons_eV": 1.43, "polarisation_of_plasmon_and_onset": "none, as they are those of the mean ε", "lowest_plasmon_eV": 11.75, "interband_onset_eV": null, "reflectance_percent": {"450 nm": 37, "550 nm": 38, "633 nm": 41, "650 nm": 40}, "permittivity_at_633_nm": {"ε1": 3.7, "ε2": 13}, "interband_ε2": {"0.5 eV": 5.8, "0.75 eV": 32, "1 eV": 31, "1.25 eV": 24, "1.5 eV": 20, "2 eV": 12, "3 eV": 9.3, "5 eV": 8.0}, "colour_CIELAB": {"L*": 69, "a*": 0, "b*": 3, "C*": 3}, "sunlight_absorbed_by_an_opaque_piece_percent": 53, "daylight_through_a_10_nm_film_percent": 37, "width_of_hyperbolic_range_eV": 0.0, "absorption_of_a_small_sphere_in_water_um2_per_um3": {"400 to 700 nm": 18, "700 to 1350 nm": 7.3}, "mean_interband_ε2_from_800_to_2500_nm": 25}, "structure": {"cell": {"a": 4.404, "c": 7.751}, "sites": [["Ba", "1a", 0, 0, 0], ["Sr", "1b", 0.5, 0.5, 0.394], ["Ru", "2c", 0.5, 0, 0.6826], ["Ge", "1a", 0, 0, 0.5362], ["Ge", "1b", 0.5, 0.5, 0.8321]], "relaxed_in": "r²SCAN", "starting_structure": "a calculated one from the Open Quantum Materials Database"}, "ground_state": {"method": "r²SCAN", "program": "dft", "energy_above_hull_meV_per_atom": 10, "magnetic_order": "none"}, "notes_on_the_results": {"notes": ["The free electrons' plasma energy is 1.43 eV (1.4 across c and 1.5 along c). The mean ε₁ first rises through zero at 0.25 eV, but with an ε₂ of 21 that is too damped to count as a plasmon. The lowest zero that is sharp, or has little loss, is the plasmon at 11.75 eV.", "Up to 8 eV, the mean ε₂ of the transitions between bands has local peaks of 33 at 0.9 eV and 8.0 at 5.0 eV. It is already over 1 at 0.3 eV, the lowest energy that is looked at, so no onset is given. A clear window, in which it stays under 1 just above the plasmon, is looked for only where the plasmon lies under 5 eV.", "At 633 nm, by axis, ε is 3.3 + 14i across c and 4.4 + 8.8i along c. Depending on the polarisation, it reflects 45% across c and 34% along c, a contrast of 11 points.", "Between 0.5 and 5 eV, a small sphere of it in water absorbs with its most prominent peak at 1.72 eV, where its cross-section for each volume is 16 μm² per μm³ and ε is −0.98 + 6.3i for the polarisation that absorbs most. By 5 eV that cross-section has risen further, to 56. The sphere's plasmon needs ε₁ near −3.5 and a small ε₂.", "From 5.04 eV to 7.20 eV, ε₁ is negative for one polarisation and positive for another, and that is the widest of several such stretches. But to count as hyperbolic it has to be larger in size than ε₂ in both, and no such range is 0.05 eV wide. Within that stretch it comes nearest at 5.89 eV, where ε is 1.6 + 4.4i across c and −2.0 + 5.5i along c."]}, "run_times": {"this_property": ["r²SCAN single point with independent-particle optics (6 atoms, 384 k-points, 192-point k-mesh for the optics, 105 bands, k·p interpolation between the k-points): 60 s on 4 vCPUs (AMD EPYC)."]}}